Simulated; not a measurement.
{"formula": "CuAuGa2O4", "space_group": "P-6m2", "property": "doping limits", "method": {"name": "r²SCAN supercells of the charged native defects, at one k-point, corrected for their size, and set against HSE06's band edges", "program": "VASP 6.6.1, with our DFT code for the band edges and the permittivity, and pydefect 0.10.1 for the correction", "known_error": "Where two crystals' limits differed by 0.75 eV or more, the one with the lower value had reached the higher measured carrier density in 26 of 26 p-type pairs, mostly against three oxides, and 36 of 47 n-type ones, and in wide gaps the limits can be too hopeful by 0.7 eV or more."}, "notes": ["The limits are from vacancies of Cu, Au, Ga and O; interstitial Cu, Au, Ga and O; the antisites O on Cu, O on Ga, O on Au, Cu on O, Ga on O, Ga on Cu, Ga on Au, Au on O, Au on Cu and Cu on Ga. Net charges are in brackets, with any spin. With its electrons paired, each is taken at its usual charges, or, if it has none, at growing charges of both signs, up to one that is too great for it, and beyond 4 only as far as its ions' full charges lead. Unpaired electrons are tried where one of those states has a level for them. A listed state needn't be the defect's stable one anywhere in the gap, and at a high charge may include carriers that the host traps beside it. The supercell has 96 atoms, and its images lie 10.3 Å apart. There, at one mean-value k-point, away from Γ, VASP relaxed 116 defect structures with PBEsol, and then, with r²SCAN, each defect's best at each charge that it held. A relaxation stops, often at its first step in the second functional, once it is predicted to gain under 4 meV more in the first or 8 meV in the second, and that gain is counted. One that runs out of steps may have up to 50 meV left. The size correction (after Kumagai and Oba) uses a static permittivity of 8.1 to 12.3 by axis.", "A limit is the Fermi level at which the first of these native defects costs nothing, and says nothing of whether a dopant dissolves or is shallow.", "The remaining notes are on the crystal's structure and ground state.", "r²SCAN binds monovalent Cu in oxides too weakly against divalent Cu and the metal, by about 0.1 eV for each Cu atom in our test against measurement. So it makes Cu₂O unstable against CuO and Cu, though the real one is stable.", "r²SCAN puts Cu's and Ag's filled d levels too high, so such a compound's gap is typically 0.8 to 1.5 eV too narrow, and can close."], "values": {"host_band_gap_eV": 1.49, "p_type_limit_above_valence_band_eV": -0.74, "n_type_limit_below_conduction_band_eV": 0.76, "growth_for_these_limits": "the best for each doping", "are_only_lower_bounds": true}, "structure": {"cell": {"a": 2.986, "c": 11.879}, "sites": [["Cu", "1a", 0, 0, 0], ["Au", "1d", "1/3", "2/3", 0.5], ["Ga", "2i", "2/3", "1/3", 0.2402], ["O", "2g", 0, 0, 0.1556], ["O", "2h", "1/3", "2/3", 0.3236]], "relaxed_in": "r²SCAN", "starting_structure": "a calculated one from the Open Quantum Materials Database"}, "ground_state": {"method": "r²SCAN", "program": "our DFT code", "energy_above_hull_meV_per_atom": 77, "magnetic_order": "none"}, "notes_on_the_results": {"notes": ["Aligned by the mean electrostatic potential, HSE06's valence-band top lies 0.51 eV below r²SCAN's, and its conduction-band bottom 0.31 eV above r²SCAN's, whose gap is 0.67 eV with the supercell's settings. These values leave out spin–orbit coupling, which narrows the ground state's gap by 0.09 eV. The chemical potentials are bounded by the crystal's competing phases, calculated in our DFT code with r²SCAN at 0 K, and by O₂ at 1000 K and 1 bar, with free energies from CODATA and the NIST-JANAF tables. Any lower form of its own formula is ignored. These energies put the crystal 77 meV per atom above its competing phases of other formulas, so it is taken as level with them, which narrows the chemical potentials' range or fixes them. No growth is in equilibrium with so unstable a crystal. Its own atoms' chemical potentials are on average 0.08 eV higher than those that are used, and one element's may be many times that, which could shift a limit either way.", "p-type limit: −0.74 eV, counted from the valence-band top into the gap, and so inside the band. Only with the Fermi level there would Ga on Au (2+) cost nothing. This is with chemical potentials, counted from the elements at 0 K, of −0.44 eV for Cu, 0.00 eV for Au, −3.57 eV for Ga and −1.10 eV for O, in equilibrium with elemental Au, O₂ gas at 1000 K and 1 bar, solid CuO from the Materials Project and solid Ga₂O₃ from the Materials Project.", "In that growth, with the Fermi level at the valence-band top, the formation energies, in the order in which the donors would pin it, are 1.48 eV for Ga on Au (2+), 5.33 eV for interstitial Ga (3+), 1.84 eV for Ga on Au (+, spin 1/2), 2.31 eV for interstitial Cu (+), 5.32 eV for interstitial Ga (2+, spin 1/2), 2.72 eV for Ga on Cu (+, spin 1/2), 8.27 eV for Ga on O (3+), 3.27 eV for interstitial Au (+), 7.48 eV for Ga on O (2+, spin 1/2), 3.89 eV for Au on O (+), 4.68 eV for Cu on O (+), 5.18 eV for interstitial Ga (+) and 7.75 eV for Ga on O (+). Where a defect costs more at a greater charge, by these energies it never takes that charge with the Fermi level in the gap. Ga on Au (2+) has 2 O at 1.93 Å, where Au had 2 O at 2.10 Å, and lies 0.3 Å off the site.", "n-type limit: 0.76 eV, counted from the conduction-band bottom into the gap. With the Fermi level there, the Au vacancy (−) costs nothing. This is with chemical potentials, counted from the elements at 0 K, of −0.13 eV for Cu, 0.00 eV for Au, −3.10 eV for Ga and −1.41 eV for O, in equilibrium with elemental Au, solid CuO from the Materials Project, solid Ga₂O₃ from the Materials Project and solid Cu₃Au₅ from Alexandria.", "In that growth, with the Fermi level at the conduction-band bottom, the formation energies, in the order in which the acceptors would pin it, are −0.76 eV for the Au vacancy (−), −0.52 eV for Cu on Ga (−, spin 1/2), −0.21 eV for the Cu vacancy (−), 0.05 eV for Cu on Ga (2−), 0.39 eV for the Ga vacancy (3−), 2.06 eV for O on Ga (4−, spin 1/2), 2.87 eV for O on Ga (5−), 1.29 eV for the Ga vacancy (2−, spin 1/2), 2.59 eV for O on Ga (2−, spin 3/2), 3.95 eV for O on Ga (3−), 2.65 eV for O on Au (−), 2.98 eV for O on Cu (−), 4.99 eV for O on Ga (−), 6.25 eV for Cu on O (−) and 9.91 eV for Ga on O (−). Where a defect costs more at a greater charge, by these energies it never takes that charge with the Fermi level in the gap. Around the Au vacancy (−), its 2 nearest O (at first 2.10 Å away) move about 0.05 Å outwards.", "The O vacancy (2+), the O vacancy (+), interstitial Au (3+), interstitial Au (2+), O on Cu (+), O on Ga (+), O on Au (+), Cu on O (3+), Cu on O (2+), Ga on O (5+), Ga on O (4+), Ga on Cu (2+), Au on O (3+), Au on O (2+), Au on Cu (2+) and Au on Cu (+) are left out, since each doesn't hold that charge here, and takes electrons from the valence band or from distant atoms. Interstitial O (2−), interstitial O (−), O on Cu (3−), O on Cu (2−), O on Au (3−), O on Au (2−), Cu on O (3−), Cu on O (2−), Ga on O (3−), Ga on O (2−) and Au on O (−) are left out, since each doesn't hold that charge here, and gives electrons to the conduction band or to distant atoms. Whether a defect holds a charge was tested only in PBEsol or r²SCAN, so a state that is left out might be held with the Fermi level between r²SCAN's band edge and HSE06's. The p-type limit lies beyond r²SCAN's own band edge, so such a state could pin the Fermi level sooner. Cu on Au wasn't calculated, being neutral at the ions' usual charges. But such an added ion may take another charge, so a limit may be too hopeful. A hole or an electron in a wide orbital that is made of a band's own states is taken to move with that band's edge from r²SCAN to HSE06. The formation energies above include that change, which is 1.02 eV for Ga on O (3+), 0.51 eV for Ga on O (2+, spin 1/2), 0.51 eV for the Ga vacancy (2−, spin 1/2), 2.04 eV for O on Ga (−), 0.51 eV for O on Ga (2−, spin 3/2), 0.62 eV for Cu on O (−) and 0.62 eV for Ga on O (−). Far inside a band, a charge state that wasn't calculated can form first. So may one that the defect doesn't hold at the band's edge. Such a limit can therefore be too hopeful, by up to about 1 eV."]}, "run_times": {"this_property": ["Our DFT code, r²SCAN single point (8 atoms, 128 k-points): 10 s on 4 vCPUs (Intel Xeon).", "Our DFT code, HSE06 single point with band energies (8 atoms, 243 k-points, bands at 2 k-points): 48 s on 16 vCPUs (Intel Xeon).", "Our DFT code, r²SCAN single point with band energies (8 atoms, 300 k-points, bands at 4 k-points): 9 s on 4 vCPUs (Intel Xeon).", "Our DFT code, r²SCAN DFPT Γ-point phonons, permittivity and Born charges with their ground state (8 atoms, 243 k-points, further k-points of its own for the field's response): 52 s on 16 vCPUs (Intel Xeon).", "pydefect, finite-size charge corrections, 145 runs: 2 to 4 s each on 4 vCPUs, summing to 6.4 min.", "Its runs, timed or not, include those on the perfect crystal, and any on an element, but not those behind its hull of competing phases."]}}